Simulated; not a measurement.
{"formula": "YRh12B6", "space_group": "R-3m", "property": "orbital make-up of the electronic states", "method": {"name": "r²SCAN, with Löwdin's projections of the states", "program": "our DFT code", "known_error": "In our tests on 61 crystals, our DFT code and VASP agreed within 0.05 eV on a centre and 1 point on a share nine times in ten, but another choice of orbitals often changes a share by 10 to 60% of itself, and typically moves a centre by 0.1 eV, or by 0.3 for an early metal's d and 0.7 for a metal's p."}, "notes": ["Our DFT code projects the states on free atoms' orbitals, made orthogonal by Löwdin's method, and our own script averages over energy, so counts and shares are approximate.", "A shell's centre is the mean energy of the middle 80% of its filled states, over all its element's atoms, and its marks are the means around their 10% and 90% points. Its count includes its share of the bonds, so a formally empty shell has one too.", "Energies are from the Fermi level, and states are counted down to −12 eV, or −17 for Y 4d and B 2p. A shell may have gaps between its marks, so its centre is a mean and needn't be a level. Weight in a distant band can pull a mark far out, and the centre too.", "Densities of states are of both spins, and are converged to about 5%, except beside narrow peaks and in dips. Those at the Fermi level are averaged over about 0.1 eV, so beside a steep edge they take in its tail.", "The rest of the states lies in shells that aren't named, such as most elements' outer s, or in no orbital, as between the atoms. Most metals' empty p shells aren't projected on, so their neighbours' counts and shares take in part of that weight.", "The d shell of Y is wide enough to take in part of the neighbours' states, so its weight in the filled states and at the Fermi level can be too high."], "structure": {"cell": {"a": 10.152, "c": 7.956}, "sites": [["Y", "3a", 0, 0, 0], ["Rh", "18g", 0.3663, 0, 0.5], ["Rh", "18h", 0.0878, 0.9122, 0.3614], ["B", "18h", 0.1459, 0.8541, 0.6208]], "relaxed_in": "r²SCAN", "starting_structure": "a calculated one from the Alexandria database"}, "values": {"filled_shells": {"Y 4d": {"electrons_per_atom": 1.7, "centre_eV": -2.59, "lower_mark_eV": -6.3, "upper_mark_eV": -0.5}, "Rh 4d": {"electrons_per_atom": 8.1, "centre_eV": -3.21, "lower_mark_eV": -6.1, "upper_mark_eV": -0.8}, "B 2p": {"electrons_per_atom": 2.4, "centre_eV": -4.53, "lower_mark_eV": -6.5, "upper_mark_eV": -1.6}}, "states_at_the_fermi_level_per_eV_per_atom": 0.73, "mean_states_per_eV_per_atom_in_ranges_from_the_fermi_level": {"−1.5 to 0 eV": 0.86, "−0.3 to 0 eV": 0.88, "0 to 0.3 eV": 0.65, "0 to 1.5 eV": 0.47}, "shares_at_the_fermi_level_percent": {"Rh 4d": 84, "B 2p": 6, "Y 4d": 3, "the rest": 8}, "states_at_the_fermi_level_per_eV_per_atom_of_its_element": {"Y 4d": 0.36, "Rh 4d": 0.98, "B 2p": 0.13}}, "ground_state": {"method": "r²SCAN", "program": "our DFT code", "energy_above_hull_meV_per_atom": 56, "magnetic_order": "none"}, "notes_on_the_results": {"notes": ["Within 1.5 eV of the Fermi level the density of states, per eV and atom and averaged over about 0.1 eV, is highest (1.31) at −1.40 eV. Within 1.5 eV of the Fermi level it is lowest (0.34) at +0.95 eV."]}, "run_times": {"this_property": ["Our DFT code, r²SCAN single point with density of states (19 atoms, 6×6×6 k-mesh, 11×11×11 k-mesh for the density of states): 58 s on 16 vCPUs (Intel Xeon)."]}}